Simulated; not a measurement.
{"formula": "Mn2Zn6Ga", "space_group": "Fmmm", "property": "Bader charges", "method": {"name": "r²SCAN, with Bader's analysis of the density", "program": "our DFT code", "known_error": "In our tests on over 100 crystals, our DFT code's and VASP's mean charges of an element differed by 0.01 e in the median, and by about 0.3 e at most, in perchlorates, where our DFT code's match a calculation with all the electrons."}, "notes": ["A Bader charge is not an oxidation state: in a salt it's usually smaller, and in an alloy it also counts how the atoms share the space.", "Our own script averages the atoms' charges, and gives any maximum of the density on a bond between two like atoms of a non-metal or metalloid to those atoms.", "Electrons between the atoms, as in an electride, count as an atom's unless the density has a maximum there.", "The remaining notes are on the crystal's structure and ground state.", "r²SCAN can give a metal moments that are too large, or that the real one lacks, and can choose the wrong order."], "structure": {"cell": {"a": 3.807, "b": 11.584, "c": 11.511}, "sites": [["Mn", "8h", 0, 0.3389, 0], ["Zn", "8i", 0, 0, 0.3288], ["Zn", "16m", 0, 0.169, 0.1665], ["Ga", "4a", 0, 0, 0]], "relaxed_in": "r²SCAN", "starting_structure": "a calculated one from the Alexandria database"}, "values": {"mean_charges_e": {"Mn": 0.4, "Zn": -0.1, "Ga": -0.21}, "mean_basin_volumes_Å3": {"Mn": 13.0, "Zn": 14.2, "Ga": 15.7}}, "ground_state": {"method": "r²SCAN", "program": "our DFT code", "energy_above_hull_meV_per_atom": 35, "magnetic_order": "antiferromagnetic"}, "run_times": {"this_property": ["Our DFT code, r²SCAN single point with Bader charges (18 atoms, 324 k-points, spin-polarised): 35 s on 16 vCPUs (AMD EPYC)."]}}